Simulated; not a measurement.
{"formula": "Ho2CuB4O10", "space_group": "P2_1/c", "property": "effective masses", "method": {"name": "r²SCAN without spin–orbit coupling or phonons, as the bare bands' conductivity masses, averaged over each edge's carriers at 300 K", "program": "Our DFT code and BoltzTraP2 26.3.1", "known_error": "We have no test on magnets or on bands as narrow as its electrons' and holes', whose masses depend strongly on the functional, and whose real carriers often hop as small polarons."}, "notes": ["A carrier's mass is the harmonic mean over directions.", "The distance to the next band is the least at one k-point, among the states within 0.1 eV of the edge.", "A density-of-states mass is that of one band with both spins which would hold as many carriers.", "Real 4f levels, which are left out, can lie within the gap, and then take the place of a band edge.", "The moments are held in their order, which a real crystal may have lost at 300 K. Another order, even of nearly the same energy, can halve or double a heavy mass.", "Values are capped at 50 mₑ. A heavier mass is only rough, and the interpolation's noise can make it far too light.", "Coordinates of k are in the reciprocal axes of the conventional cell.", "The remaining notes are on the crystal's structure and ground state.", "Ho is calculated as trivalent, with its 4f electrons held in the core, so their moment and levels are left out. Its PAW file is pslibrary's, regenerated with an added f projector that was set by agreement with VASP.", "r²SCAN can choose the wrong magnetic order, or give one to a crystal that really has none."], "caution": "Some of these results are doubtful; see the notes after them.", "values": {"electron_mass_mₑ": 18, "electron_masses_by_direction_mₑ": {"at 20° from [101]": 12, "along b": 23, "at 18° from [10−1]": 26}, "electron_density_of_states_mass_mₑ": 10, "effective_density_of_conduction_states_at_300_K_per_cm3": 8.4e+20, "conduction_bottom_at": "zone-boundary point k = (0.5, 0, 0)", "distance_to_the_next_conduction_band_of_its_spin_eV": 0.0, "distance_to_the_conduction_bottom_of_the_other_spin_eV": 3.59, "hole_mass_mₑ": 35, "hole_masses_by_direction_mₑ": {"along a": 26, "along b": 32, "normal to the ab plane": "over 50"}, "hole_density_of_states_mass_mₑ": 13, "effective_density_of_valence_states_at_300_K_per_cm3": 1.2e+21, "valence_top_at": "Γ", "distance_to_the_next_valence_band_of_its_spin_eV": 0.0, "distance_to_the_valence_top_of_the_other_spin_eV": 0.34}, "structure": {"cell": {"a": 4.548, "b": 7.222, "c": 9.293, "beta": 90.47}, "sites": [["Ho", "4e", 0.0029, 0.1042, 0.6658], ["Cu", "2a", 0, 0, 0], ["B", "4e", 0.4625, 0.7322, 0.0812], ["B", "4e", 0.4702, 0.0982, 0.1613], ["O", "4e", 0.2151, 0.5897, 0.3355], ["O", "4e", 0.2317, 0.6107, 0.0422], ["O", "4e", 0.3222, 0.5878, 0.6378], ["O", "4e", 0.3401, 0.166, 0.2994], ["O", "4e", 0.3549, 0.2209, 0.046]], "relaxed_in": "r²SCAN", "starting_structure": "a measured one from the Crystallography Open Database"}, "ground_state": {"method": "r²SCAN", "program": "our DFT code", "energy_above_hull_meV_per_atom": 1, "magnetic_order_without_4f_moments": "ferromagnetic", "kind_of_order_is_decided_in_this_method": false}, "notes_on_the_results": {"notes": ["Holes, whose edge lies at Γ: 26.0 mₑ along a, 31.7 along b and 69 normal to the ab plane, with a harmonic mean of 35.5. Their density-of-states mass, that of one band with both spins which would hold as many carriers as all their valleys do, is 12.9 mₑ. At the edge's own wavevector, the next band of its spin lies 0.07 eV lower. Among the states within 0.1 eV of the edge, that vertical distance falls to zero. The other spin's edge lies about 0.34 eV lower.", "The gap of these bands, 1.37 eV, is well under HSE06's, 3.83, but HSE06 can overstate the gaps of such compounds, so either may be the nearer.", "A check of the slopes at some points suggests that the interpolation makes the electrons about 9% too heavy.", "The remaining notes are on the crystal's structure and ground state.", "The magnetic order is undecided, since the lowest states are too close to rank with confidence.", "Without a U, the gap in r²SCAN of a compound with moments on an open d shell can be several times too narrow."]}, "run_times": {"this_property": ["Our DFT code, r²SCAN single point with band energies, 6 runs (34 atoms, 120 k-points, spin-polarised): from 23 s (bands at 5 k-points) to 76 s (bands at 320 k-points) on 16 vCPUs (AMD EPYC), summing to 4.8 min.", "BoltzTraP2, band interpolation and Boltzmann transport (34 atoms, 6 bands, 248 irreducible k-points): 5 s on 4 vCPUs (AMD EPYC).", "Together these used 76 vCPU-minutes."]}}